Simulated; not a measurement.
{"formula": "YbMn4Cm3O12", "space_group": "Pm", "property": "relaxed structure and formation energy", "method": {"name": "r²SCAN+U (U = 1.7 eV on Mn)", "program": "dft", "known_error": "On oxides and halides with a U in our tests, it missed measured formation enthalpies by 0.03 eV per atom and volumes by 1% on average."}, "notes": ["DFT took every step of the relaxation. No distortion of lower symmetry was looked for, except any that an order of spins or orbitals brings, so the crystal may be unstable against one.", "The hull is built from a list of measured and predicted phases of these elements, in the same method. Most of those were relaxed by a learned potential and then loosely by DFT, which in a few left the potential's cell as it was.", "The energies of the metals with a U, and of O₂, F₂ and Cl₂, each have a shift that is fitted to measured formation enthalpies.", "The density takes Cm's mass number as 247.", "A label such as Mn1 counts that element's sites, in the structure's order.", "Our list of phases has no other structure of this formula, so none was compared.", "Nearly all the compounds of Cm from which the hull is built are copies of like elements' compounds, so a missing competing phase is likelier than usual.", "r²SCAN binds trivalent Yb too weakly, by about 0.6 eV for each Yb atom beyond its usual error, and divalent YbCl₂ by 0.4, in our tests against measurement. It also puts Yb's filled 4f levels too high, which narrows the gap of a compound of divalent Yb or closes it.", "Curium has no stable isotope, so this crystal is radioactive.", "r²SCAN+U can choose the wrong magnetic order, or give one to a crystal that really has none."], "caution": "Some of these results are doubtful; see the notes after them.", "structure": {"cell": {"a": 5.353, "b": 7.516, "c": 5.816, "beta": 89.93}, "sites": [["Yb", "1a", -0.0082, 0, -0.0253], ["Mn", "2c", 0.0121, 0.2483, 0.5552], ["Mn", "2c", 0.5104, 0.2465, 0.0524], ["Cm", "1a", 0.5275, 0, 0.4782], ["Cm", "1b", 0.0274, 0.5, 0.1268], ["Cm", "1b", 0.494, 0.5, 0.6301], ["O", "1a", 0.1088, 0, 0.5911], ["O", "1a", 0.3968, 0, 0.0814], ["O", "1b", 0.6055, 0.5, 0.0319], ["O", "1b", 0.9144, 0.5, 0.527], ["O", "2c", 0.2203, 0.2972, 0.8701], ["O", "2c", 0.304, 0.297, 0.3728], ["O", "2c", 0.723, 0.1999, 0.7403], ["O", "2c", 0.8062, 0.194, 0.2284]], "relaxed_in": "r²SCAN+U (U = 1.7 eV on Mn)", "before_relaxation": {"source": "a guess, made by putting other elements into another crystal's structure, with its cell estimated from like compounds, by learned potentials and a fit to DFT's volumes", "space_group": "Pm", "cell": {"a": 5.421, "b": 7.705, "c": 5.653, "beta": 90.58}, "sites": [["Yb", "1a", 0, 0, 0], ["Mn", "2c", 0.0123, 0.2473, 0.5554], ["Mn", "2c", 0.5145, 0.2465, 0.0524], ["Cm", "1a", 0.5255, 0, 0.4974], ["Cm", "1b", 0.0274, 0.5, 0.1089], ["Cm", "1b", 0.5012, 0.5, 0.6096], ["O", "1a", 0.0989, 0, 0.5831], ["O", "1a", 0.4249, 0, 0.0768], ["O", "1b", 0.5987, 0.5, 0.036], ["O", "1b", 0.9295, 0.5, 0.5312], ["O", "2c", 0.2281, 0.2995, 0.8482], ["O", "2c", 0.2971, 0.2948, 0.3538], ["O", "2c", 0.7228, 0.2104, 0.7487], ["O", "2c", 0.8009, 0.2048, 0.2574]]}}, "values": {"formation_energy_eV_per_atom": -2.867, "energy_above_hull_meV_per_atom": 11, "band_gap_eV": 0.0, "states_at_fermi_level_per_eV_per_atom": 0.22, "unenhanced_sommerfeld_coefficient_mJ_per_K2_per_mol_of_atoms": 0.52, "density_g_per_cm3": 9.41, "volume_Å3_per_atom": 11.7, "magnetic_order": "ferrimagnetic", "kind_of_order_is_decided_in_this_method": false, "net_moment_μB_per_formula_unit": 6.0, "dimensions_of_bonding": 3, "is_polar": true, "nearest_neighbours_Å": {"Mn–O": 1.92, "Yb–O": 2.26, "Cm–O": 2.33}, "neighbours": {"Yb": "8 O at 2.26 to 2.62 Å [1 more O at 3.24 Å]", "Mn1 and Mn2": "6 O at 1.92 to 2.24 Å [MnO₆ octahedron, uneven bonds, angles 86 to 95°]", "Cm1, Cm2 and Cm3": "8 O at 2.33 to 2.65 Å [1 more O at 3.14 to 3.18 Å]", "O1 and O2": "2 Mn at 1.95 to 1.96 Å (142 to 147° apart), 1 Yb at 2.26 to 2.32 Å and 1 Cm at 2.33 to 2.41 Å", "O3 and O4": "2 Mn at 1.97 to 1.98 Å (148 to 149° apart) and 2 Cm at 2.33 to 2.41 Å", "O5 and O7": "2 Mn (1 at 1.92 and 1 at 2.17 to 2.18 Å), 2 Cm at 2.37 to 2.65 Å and 1 Yb at 2.49 to 2.62 Å", "O6": "2 Mn at 1.92 and 2.20 Å and 3 Cm (1 at 2.37, 1 at 2.56 and 1 at 2.61 Å)", "O8": "2 Mn at 1.93 and 2.24 Å, 1 Yb at 2.30 Å and 2 Cm at 2.54 and 2.65 Å"}, "shortest_distances_of_other_pairs_Å": {"Yb–Mn": 3.07, "Mn–Cm": 3.09, "Mn–Mn": 3.71, "Yb–Cm": 3.81, "Cm–Cm": 3.82}, "lowest_mixture_of_other_formulas": [{"formula": "MnCmO3", "space_group": "Pnma", "share_of_atoms": 0.75, "formation_energy_eV_per_atom": -2.889, "structure_is_by_analogy": true}, {"formula": "YbMnO3", "space_group": "P6_3cm", "share_of_atoms": 0.25, "formation_energy_eV_per_atom": -2.845, "structure_is_from": "the Materials Project"}], "energy_above_that_mixture_meV_per_atom": 11}, "notes_on_the_results": {"notes": ["The states at the Fermi level are averaged over about 0.1 eV. Its bands overlap so little that this average may be what gives it most of them, so they and the Sommerfeld coefficient are only rough.", "Through its 8 O, Yb shares faces with 2 Mn, edges with 4 Mn and 4 Cm, and corners with 2 Mn and 6 Cm. Through its 6 O, Mn1 shares faces with 1 Yb and 1 Cm, edges with 4 Cm, and corners with 1 Yb, 6 Mn (Mn–O–Mn 145 to 149°) and 1 Cm. Through its 6 O, Mn2 shares faces with 2 Cm, edges with 2 Yb and 2 Cm, and corners with 6 Mn (Mn–O–Mn 142 to 149°) and 2 Cm. Through its 8 O, Cm1 shares faces with 2 Mn, edges with 2 Yb, 4 Mn and 2 Cm, and corners with 2 Yb, 2 Mn and 4 Cm. Through its 8 O, Cm2 shares faces with 2 Mn, edges with 2 Yb, 4 Mn and 2 Cm, and corners with 2 Mn and 6 Cm. Through its 8 O, Cm3 shares faces with 2 Mn, edges with 4 Mn and 4 Cm, and corners with 4 Yb, 2 Mn and 2 Cm.", "The formation energy is relative to fcc Yb, Mn's fitted energy, antiferromagnetic distorted double hcp Cm and O₂'s fitted energy.", "The relaxed crystal is itself among the listed phases, one built by analogy with a form of CaNd₃Mn₄O₁₂.", "Occupations of the d shells' natural orbitals, out of 1 for each spin, with U = 1.7 eV on Mn: Mn1, majority 1.00, 0.99 × 2, 0.94, 0.52 and minority 0.24, 0.15, 0.10, 0.08, 0.06; Mn2, majority 1.00, 0.99 × 2, 0.93, 0.51 and minority 0.24, 0.15, 0.10, 0.08, 0.06.", "The electrons with a U may settle in several states, and this is the lowest that a search found in this cell.", "Any gap is under 0.05 eV, as the valence and conduction bands touch or nearly do. They are at most 0.02 eV apart.", "Its bands and formation energy have no values with spin–orbit coupling, since the run with it ended with other moments than the run without, which may or may not be the coupling's doing. Those runs have no gap, with the coupling or without it.", "The crystal comes out as a metal with its U, which suits insulators: a U favours moments, and an order of charges or orbitals that would open a gap can be missed."]}, "run_times": {"relaxation_and_ground_state": ["r²SCAN+U single point, with its SCF unconverged (20 atoms, 36 k-points, spin-polarised): 11 min on 4 vCPUs (Intel Xeon).", "r²SCAN+U single point, 58 runs (spin-polarised): from 67 s (20 atoms, 72 k-points, light settings) to 37 min (40 atoms, 36 k-points, light settings) on 16 vCPUs, summing to 4.1 h.", "r²SCAN+U single point, 3 runs (20 atoms, spin-polarised): from 3.5 min (24 k-points, light settings) to 7.9 min (36 k-points) on 4 vCPUs (Intel Xeon), summing to 18 min.", "r²SCAN+U search for the lowest filling of the orbitals, 2 runs (20 atoms, 12 k-points, spin-polarised, light settings): 3.2 to 6.6 min each on 4 vCPUs (Intel Xeon).", "r²SCAN+U relaxation, 2 runs (20 atoms, spin-polarised): 12 min (160 k-points, 6 steps) and 32 min (168 k-points, 11 steps) on 16 vCPUs (Intel Xeon).", "r²SCAN+U single point with band energies, 3 runs (20 atoms, 392 k-points, spin-polarised): from 11 min (bands at 15 k-points) to 17 min (bands at 26 k-points) on 16 vCPUs (Intel Xeon), summing to 41 min.", "r²SCAN+U single point with density of states (20 atoms, 72 k-points, 576-point k-mesh for the density of states, spin-polarised): 4.3 min on 16 vCPUs (Intel Xeon).", "r²SCAN+U+SOC single point with density of states, with its SCF unconverged (20 atoms, 72 k-points, 576-point k-mesh for the density of states): 23 min on 16 vCPUs (Intel Xeon).", "r²SCAN+U+SOC single point with density of states (20 atoms, 72 k-points, 576-point k-mesh for the density of states): 57 min on 32 vCPUs (Intel Xeon).", "r²SCAN+U+SOC single point with band energies, with its SCF unconverged (20 atoms, 72 k-points, bands at 21 k-points): 18 min on 16 vCPUs (Intel Xeon).", "r²SCAN+U+SOC single point with band energies (20 atoms, 72 k-points, bands at 21 k-points): 18 min on 16 vCPUs (Intel Xeon).", "Together these used 137 vCPU-hours."]}}